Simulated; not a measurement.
{"formula": "Rb3Tb2HoTe6", "space_group": "C2/m", "property": "relaxed structure and formation energy", "method": {"name": "r²SCAN+rVV10", "program": "our DFT code"}, "notes": ["A learned potential took the relaxation's first steps, and DFT finished it. No distortion of lower symmetry was looked for, except any that an order of spins or orbitals brings, so the crystal may be unstable against one.", "The hull is built from a list of measured and predicted phases of these elements, in the same method. Most of those were relaxed by a learned potential and then loosely by DFT, which in a few left the potential's cell as it was.", "A label such as Rb1 counts that element's sites, in the structure's order.", "The formation energy is relative to bcc Rb, hcp Tb (taken without spin, though weak 5d moments would lower that metal by about 20 meV per atom in r²SCAN with 4f frozen), hcp Ho (taken without spin, though weak 5d moments would lower that metal by about 20 meV per atom in r²SCAN with 4f frozen) and trigonal Te.", "Our list of phases has no other structure of this formula, so none was compared.", "Tb and Ho are calculated as trivalent, with their 4f electrons held in the core, so those moments and levels are left out. Their PAW files are pslibrary's, regenerated with an added f projector that was set by agreement with VASP.", "Holding 4f in the core leaves false steps in formation energy from one lanthanide to the next. The energy above the hull mostly cancels these steps. A frozen 4f shell overstates the lanthanides' contraction. In our r²SCAN tests against measured cells, insulators' volumes were typically 2% too large with Pr or Nd and 1 to 2% too small with Dy to Tm, against 0.5% too large with Y, La or Lu.", "The gap in r²SCAN+rVV10 is typically 20 to 30% too narrow, by our tests."], "structure": {"cell": {"a": 7.762, "b": 13.445, "c": 8.822, "beta": 107.05}, "sites": [["Rb", "2a", 0, 0, 0], ["Rb", "4g", 0, 0.3326, 0], ["Tb", "4h", 0, 0.1666, 0.5], ["Ho", "2d", 0, 0.5, 0.5], ["Te", "4i", 0.2362, 0, 0.7021], ["Te", "8j", 0.2329, 0.3344, 0.7018]], "relaxed_in": "r²SCAN+rVV10", "before_relaxation": {"source": "a calculated one from the Alexandria database", "space_group": "C2/m", "cell": {"a": 7.849, "b": 13.594, "c": 8.945, "beta": 107.01}, "sites": [["Rb", "2a", 0, 0, 0], ["Rb", "4g", 0, 0.3326, 0], ["Tb", "4h", 0, 0.1666, 0.5], ["Ho", "2d", 0, 0.5, 0.5], ["Te", "4i", 0.2352, 0, 0.6996], ["Te", "8j", 0.2321, 0.3343, 0.6993]]}}, "values": {"formation_energy_eV_per_atom": -1.652, "energy_above_hull_meV_per_atom": 0, "band_gap_eV": 1.57, "gap_is_direct": false, "least_direct_gap_eV": 2.19, "density_g_per_cm3": 5.68, "volume_Å3_per_atom": 36.68, "magnetic_order_without_4f_moments": "none", "dimensions_of_bonding": 3, "is_polar": false, "nearest_neighbours_Å": {"Ho–Te": 3.08, "Tb–Te": 3.1, "Rb–Te": 3.6}, "neighbours": {"Rb1": "6 Te (4 at 3.60 and 2 at 3.62 Å) [RbTe₆ octahedron, angles 76 to 104°]", "Rb2": "6 Te (2 at 3.60 and 4 at 3.61 Å) [RbTe₆ octahedron, angles 76 to 103°]", "Tb": "6 Te at 3.10 Å [TbTe₆ octahedron, angles 87 to 93°]", "Ho": "6 Te at 3.08 Å [HoTe₆ octahedron]", "Te1": "1 Ho at 3.08 Å, 2 Tb at 3.10 Å and 3 Rb (2 at 3.61 and 1 at 3.62 Å)", "Te2": "1 Ho at 3.08 Å, 2 Tb at 3.10 Å and 3 Rb (2 at 3.60 and 1 at 3.61 Å)"}, "lowest_mixture_of_other_formulas": [{"formula": "RbTbTe2", "space_group": "R-3m", "share_of_atoms": 0.667, "formation_energy_eV_per_atom": -1.657, "structure_is_by_analogy": true}, {"formula": "RbHoTe2", "space_group": "R-3m", "share_of_atoms": 0.333, "formation_energy_eV_per_atom": -1.641, "structure_is_by_analogy": true}], "energy_above_that_mixture_meV_per_atom": 0}, "notes_on_the_results": {"notes": ["Through its 6 Te, Tb shares edges with 3 Tb and 3 Ho. Through its 6 Te, Ho shares edges with 6 Tb. That count leaves out Rb.", "No moments survive from a start with parallel spins.", "The band gap is indirect, from Γ to the zone-boundary point k = (0, 1, 0). The least direct gap lies at a point near k = (0, 0.88, 0). The calculation leaves out spin–orbit coupling, which may narrow its gap. In our tests on 257 tellurides, it took 0.2 eV off the gap in the median, and up to 0.6. Here k is in the reciprocal axes of the conventional cell.", "A further run with spin–orbit coupling gave no result, since in it the electrons did not reach self-consistency."], "on_the_method": {"known_error": "On compounds with a large volume per atom in our tests, it missed measured formation enthalpies by 0.06 eV per atom and volumes by 1.7% on average. Its competing phases and elements may have used any of our builds. Put on one zero, their energies agreed within 0.13 meV per atom in nine of ten, but about one magnetic run in fifty ended in another state."}}, "run_times": {"relaxation_and_ground_state": ["The learned potential PET-OMat, first guess at the structure, which DFT may not use (12 atoms): 9 s on 4 vCPUs (Intel Xeon).", "Our DFT code, r²SCAN+rVV10 single point (12 atoms, 3×3×3 k-mesh, spin-polarised): 44 s on 4 vCPUs (Intel Xeon).", "Our DFT code, r²SCAN+rVV10 relaxation, 2 runs (12 atoms): 20 s (3×3×3 k-mesh, 6 steps) and 24 s (100 k-points, 2 steps) on 16 vCPUs (Intel Xeon).", "Our DFT code, r²SCAN+rVV10 single point with band energies, 3 runs (12 atoms, 3×3×3 k-mesh): from 13 s (bands at 43 k-points) to 18 s (bands at 66 k-points) on 16 vCPUs (Intel Xeon), summing to 44 s.", "Our DFT code, r²SCAN+rVV10 single point with band energies (12 atoms, 3×3×3 k-mesh, bands at 15 k-points): 24 s on 4 vCPUs (Intel Xeon)."]}}